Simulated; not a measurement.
{"material": "TiN(001) on Mg-ended KMgF₃(001) (cubic perovskite structure)", "family": "metal films on oxides and halides", "design": {"metal": "TiN(001)", "substrate": "KMgF3(001):Mg"}, "interface": "TiN(001) on Mg-ended KMgF₃(001) (cubic perovskite structure)", "metal_structure": "rock salt", "model": "A clean film on a clean face, at 0 K. It is strained to a common cell with at least six of its atoms to a layer, and never to a smaller one or a multiple of that, even where the two lattices match, so it usually meets the face at many different sites. The work of adhesion is the work to part them, or twice the metal's surface energy if that is less. The contact angle follows from it by the Young–Dupré equation.", "method": "r²SCAN+rVV10 with PAW at 450 eV, in the DFT code. The learned potential PET-MAD searched for the face's reconstruction and the film's placing, and DFT relaxed the lowest that it found, with the ceramic's lower half held and the film's outer layers rigid. There is no dipole correction. Each material's crystal and surface energy, and an insulator's band edges, were calculated once beforehand, and aren't among this design's timed runs.", "check_against_measurements": {"summary": "The work of adhesion was compared with published wetting, mostly read at second hand (Harding 1970, Ogino 1973, Li 1992, Gladkikh 2015, and others). Nearly all is of liquid drops, whose works were divided by 0.78, the median ratio of the liquids' measured tensions to the calculated surface energies. On 46 pairs, changes were 0.73 J/m² off, against 0.84 for predicting none, but changes of substrate alone were no better than predicting none, and Fe, Co and Ni on silica came out about 1 J/m² too low. So the least change is supported only for a change of metal. A single contact angle, fitted to all pairs, does better, at 0.60. Pairs that reacted in the laboratory were left out, though some are allowed here, such as Ti on MgO. The angle was not scored, and the height and the barrier are unchecked. Three pairs that were found later, on Y₂O₃ and BaTiO₃, were missed by 0.4 to 0.6 J/m², and leave those figures nearly as they are. Only 16 of the listed crystals were compared, so the rest are unchecked, as are films of Sb, Bi and compounds.", "properties": {"work of adhesion": {"bar": "missed, with an error in a change of 0.73 J/m² where at most 0.45 was allowed, and 73% of signs right where 80% were needed", "least_change_taken_as_resolved": "0.8 J/m²"}}, "failed": {"a work of adhesion's change between two substrates": "an error in a change of 0.68 J/m², against a bar of 0.45 and 0.60 for predicting no change"}}, "known_limit": "The work to part is the strained film's, while the metal's surface energy is the unstrained one. The contact angle, the cap on the work of adhesion and any interface energy therefore mix the two, and may be biased where the strain changes the film's area by over 5%, as it does in this cell. The size of that bias wasn't calculated.", "warnings": ["This face's ending names its highest atoms, or an ionic crystal's highest cation, which needn't make up its whole outer plane.", "The film is perfectly ordered, and none of its elements is let gather at a face. Its contact angle is only formal."], "work_of_adhesion_J_per_m2": 0.62, "work_to_part_J_per_m2": 0.62, "work_to_part_before_sides_relax_J_per_m2": 0.95, "work_to_part_by_PET_MAD_J_per_m2": 0.31, "given_back_as_sides_relax_J_per_m2": {"film": 0.13, "ceramic": 0.2}, "contact_angle_degrees": 131, "metal_surface_energy_J_per_m2": 1.78, "ceramic_surface_energy_mean_of_both_faces_J_per_m2": 0.71, "first_layer_above_highest_ceramic_atom_angstrom": 2.26, "first_layer_to_nearest_ceramic_atom": {"N–K": {"least_angstrom": 4.64, "mean_angstrom": 4.82, "film_atoms": 8, "film_atoms_near_the_least": 6, "near_means_within_angstrom": 0.35}, "N–F": {"least_angstrom": 2.81, "mean_angstrom": 2.84, "film_atoms": 8, "film_atoms_near_the_least": 8, "near_means_within_angstrom": 0.35}, "N–Mg": {"least_angstrom": 2.35, "mean_angstrom": 2.95, "film_atoms": 8, "film_atoms_near_the_least": 2, "near_means_within_angstrom": 0.35}, "Ti–K": {"least_angstrom": 4.7, "mean_angstrom": 4.89, "film_atoms": 8, "film_atoms_near_the_least": 6, "near_means_within_angstrom": 0.35}, "Ti–F": {"least_angstrom": 2.29, "mean_angstrom": 2.73, "film_atoms": 8, "film_atoms_near_the_least": 4, "near_means_within_angstrom": 0.35}, "Ti–Mg": {"least_angstrom": 3.03, "mean_angstrom": 3.13, "film_atoms": 8, "film_atoms_near_the_least": 8, "near_means_within_angstrom": 0.35}}, "in_the_top_angstrom_of_a_cell_of_the_bare_face": "2 F and 1 Mg", "area_angstrom2": 78.5, "film_principal_strains": [0.0484, 0.0484], "angle_as_laid_between_film_shortest_in_plane_bond_and_face_shortest_repeat_degrees": 26.6, "k_mesh": [3, 3, 1], "electron_barrier_with_HSE06_edges_eV": 2.95, "ceramic_HSE06_gap_on_its_mesh_eV": 9.72, "barrier_range_over_the_middle_atoms_eV": 0.25, "barrier_definition": "The bulk's HSE06 conduction edge, lined up on the electrostatic potential at the slab's middle atoms, less the slab's r²SCAN+rVV10 Fermi level. The range is the span of those atoms' line-ups. That span is between single sites of a thin, relaxed slab, and isn't the mean's error. In 173 test designs the innermost atoms alone moved the mean by at most about 0.25 eV.", "bulk_HSE06_and_r2SCAN_edges_seconds_on_16_CPUs": 21, "crystals": ["KMgF₃ is indexed in Pm-3m, with a = 3.962 Å, as DFT relaxed it. It started from the Crystallography Open Database's entry 9006966, which PET-MAD relaxed first."], "structure_relaxed_by_PET_MAD": {"cell_angstrom": [[3.962, 7.924, 0.0], [-7.924, 3.962, 0.0], [0.0, 0.0, 29.887]], "elements": ["K", "K", "K", "K", "K", "F", "F", "F", "F", "F", "Mg", "Mg", "Mg", "Mg", "Mg", "F", "F", "F", "F", "F", "F", "F", "F", "F", "F", "K", "K", "K", "K", "K", "F", "F", "F", "F", "F", "Mg", "Mg", "Mg", "Mg", "Mg", "F", "F", "F", "F", "F", "F", "F", "F", "F", "F", "K", "K", "K", "K", "K", "F", "F", "F", "F", "F", "Mg", "Mg", "Mg", "Mg", "Mg", "F", "F", "F", "F", "F", "F", "F", "F", "F", "F", "Ti", "Ti", "Ti", "Ti", "Ti", "Ti", "Ti", "Ti", "N", "N", "N", "N", "N", "N", "N", "N", "Ti", "Ti", "Ti", "Ti", "Ti", "Ti", "Ti", "Ti", "N", "N", "N", "N", "N", "N", "N", "N", "Ti", "Ti", "Ti", "Ti", "Ti", "Ti", "Ti", "Ti", "N", "N", "N", "N", "N", "N", "N", "N", "Ti", "Ti", "Ti", "Ti", "Ti", "Ti", "Ti", "Ti", "N", "N", "N", "N", "N", "N", "N", "N"], "positions_angstrom": [[-3.962, 3.962, 5.567], [-3.962, 7.924, 5.567], [-7.924, 3.962, 5.567], [0.0, 3.962, 5.567], [0.0, 7.924, 5.567], [-1.981, 5.943, 5.5], [-1.981, 9.905, 5.5], [-5.943, 5.943, 5.5], [1.981, 5.943, 5.5], [-1.981, 1.981, 5.5], [-1.981, 5.943, 7.466], [-1.981, 9.906, 7.466], [-5.943, 5.943, 7.466], [1.981, 5.943, 7.466], [-1.981, 1.981, 7.466], [-3.962, 5.943, 7.494], [-3.962, 9.905, 7.494], [0.0, 1.981, 7.494], [0.0, 5.943, 7.494], [-3.962, 1.981, 7.494], [-1.981, 3.962, 7.494], [-1.981, 7.924, 7.494], [-5.943, 3.962, 7.494], [1.981, 3.962, 7.494], [1.981, 7.924, 7.494], [-3.962, 3.962, 9.465], [-3.962, 7.924, 9.465], [0.0, 0.0, 9.465], [0.0, 3.962, 9.465], [0.0, 7.924, 9.465], [-1.981, 5.943, 9.465], [-1.981, 9.905, 9.465], [-5.943, 5.943, 9.465], [1.981, 5.943, 9.465], [-1.981, 1.981, 9.465], [-1.986, 5.926, 11.458], [-2.0, 9.901, 11.422], [-5.922, 5.952, 11.419], [1.99, 5.966, 11.456], [-1.98, 1.984, 11.424], [-3.948, 5.949, 11.453], [-3.973, 9.903, 11.45], [0.018, 1.992, 11.499], [0.002, 5.946, 11.548], [-3.978, 1.974, 11.502], [-1.978, 3.957, 11.47], [-1.98, 7.905, 11.533], [-5.943, 3.964, 11.473], [1.982, 3.984, 11.53], [1.979, 7.936, 11.471], [-3.986, 3.915, 13.404], [-3.957, 7.925, 13.442], [-7.894, 4.017, 13.407], [0.028, 3.989, 13.415], [-0.018, 7.902, 13.417], [-2.065, 5.786, 13.569], [-2.142, 9.925, 13.432], [-5.785, 5.927, 13.426], [2.072, 6.105, 13.56], [-1.977, 1.99, 13.433], [-1.924, 5.9, 15.564], [-2.002, 9.845, 15.339], [-5.912, 6.013, 15.331], [1.94, 6.001, 15.551], [-1.981, 1.989, 15.352], [-3.898, 6.122, 15.889], [-4.016, 9.749, 15.899], [0.034, 2.033, 15.26], [0.008, 5.94, 15.45], [-3.988, 1.94, 15.252], [-2.158, 3.859, 15.876], [-1.904, 7.882, 15.353], [-5.936, 3.966, 15.436], [1.921, 4.014, 15.338], [2.157, 8.04, 15.846], [1.521, 11.46, 18.176], [2.473, 8.406, 18.18], [-2.534, 13.347, 18.333], [-1.404, 10.501, 18.328], [-0.547, 7.541, 18.217], [4.534, 12.343, 18.222], [-4.276, 9.525, 18.167], [0.333, 14.311, 18.165], [3.479, 10.418, 18.11], [-3.413, 11.434, 18.162], [-0.527, 12.41, 18.162], [0.513, 9.463, 18.106], [1.551, 6.395, 18.034], [-1.526, 15.301, 18.114], [-2.405, 8.546, 18.112], [2.436, 13.482, 18.03], [2.438, 13.424, 20.154], [3.4, 10.43, 20.197], [-1.432, 15.422, 20.199], [-0.404, 12.441, 20.233], [0.58, 9.448, 20.195], [1.542, 6.455, 20.156], [-3.534, 11.396, 20.233], [-2.508, 8.419, 20.198], [1.505, 11.441, 20.18], [2.481, 8.436, 20.18], [-2.483, 13.399, 20.232], [-1.454, 10.444, 20.23], [-0.482, 7.467, 20.166], [4.468, 12.413, 20.169], [-4.432, 9.439, 20.175], [0.494, 14.401, 20.173], [1.5, 11.426, 22.274], [2.49, 8.454, 22.274], [-2.462, 13.407, 22.274], [-1.472, 10.435, 22.274], [-0.481, 7.464, 22.274], [4.471, 12.416, 22.274], [-4.443, 9.445, 22.274], [0.509, 14.397, 22.274], [3.481, 10.435, 22.274], [-3.453, 11.426, 22.274], [-0.481, 12.416, 22.274], [0.509, 9.445, 22.274], [1.5, 6.473, 22.274], [-1.472, 15.388, 22.274], [-2.462, 8.454, 22.274], [2.49, 13.407, 22.274], [2.49, 13.407, 24.387], [3.481, 10.435, 24.387], [-1.472, 15.388, 24.387], [-0.481, 12.416, 24.387], [0.509, 9.445, 24.387], [1.5, 6.473, 24.387], [-3.453, 11.426, 24.387], [-2.462, 8.454, 24.387], [1.5, 11.426, 24.387], [2.49, 8.454, 24.387], [-2.462, 13.407, 24.387], [-1.472, 10.435, 24.387], [-0.481, 7.464, 24.387], [4.471, 12.416, 24.387], [-4.443, 9.445, 24.387], [0.509, 14.397, 24.387]]}, "structure_relaxed_by_DFT": {"cell_angstrom": [[3.962, 7.924, 0.0], [-7.924, 3.962, 0.0], [0.0, 0.0, 29.887]], "elements": ["K", "K", "K", "K", "K", "F", "F", "F", "F", "F", "Mg", "Mg", "Mg", "Mg", "Mg", "F", "F", "F", "F", "F", "F", "F", "F", "F", "F", "K", "K", "K", "K", "K", "F", "F", "F", "F", "F", "Mg", "Mg", "Mg", "Mg", "Mg", "F", "F", "F", "F", "F", "F", "F", "F", "F", "F", "K", "K", "K", "K", "K", "F", "F", "F", "F", "F", "Mg", "Mg", "Mg", "Mg", "Mg", "F", "F", "F", "F", "F", "F", "F", "F", "F", "F", "Ti", "Ti", "Ti", "Ti", "Ti", "Ti", "Ti", "Ti", "N", "N", "N", "N", "N", "N", "N", "N", "Ti", "Ti", "Ti", "Ti", "Ti", "Ti", "Ti", "Ti", "N", "N", "N", "N", "N", "N", "N", "N", "Ti", "Ti", "Ti", "Ti", "Ti", "Ti", "Ti", "Ti", "N", "N", "N", "N", "N", "N", "N", "N", "Ti", "Ti", "Ti", "Ti", "Ti", "Ti", "Ti", "Ti", "N", "N", "N", "N", "N", "N", "N", "N"], "positions_angstrom": [[-3.962, 3.962, 5.567], [-3.962, 7.924, 5.567], [-7.924, 3.962, 5.567], [0.0, 3.962, 5.567], [0.0, 7.924, 5.567], [-1.981, 5.943, 5.5], [-1.981, 9.905, 5.5], [-5.943, 5.943, 5.5], [1.981, 5.943, 5.5], [-1.981, 1.981, 5.5], [-1.981, 5.943, 7.466], [-1.981, 9.906, 7.466], [-5.943, 5.943, 7.466], [1.981, 5.943, 7.466], [-1.981, 1.981, 7.466], [-3.962, 5.943, 7.494], [-3.962, 9.905, 7.494], [0.0, 1.981, 7.494], [0.0, 5.943, 7.494], [-3.962, 1.981, 7.494], [-1.981, 3.962, 7.494], [-1.981, 7.924, 7.494], [-5.943, 3.962, 7.494], [1.981, 3.962, 7.494], [1.981, 7.924, 7.494], [-3.962, 3.962, 9.465], [-3.962, 7.924, 9.465], [0.0, 0.0, 9.465], [0.0, 3.962, 9.465], [0.0, 7.924, 9.465], [-1.981, 5.943, 9.465], [-1.981, 9.905, 9.465], [-5.943, 5.943, 9.465], [1.981, 5.943, 9.465], [-1.981, 1.981, 9.465], [-1.99, 5.924, 11.476], [-1.999, 9.902, 11.433], [-5.922, 5.951, 11.431], [1.994, 5.966, 11.475], [-1.979, 1.984, 11.433], [-3.951, 5.949, 11.417], [-3.97, 9.903, 11.417], [0.018, 1.989, 11.474], [0.002, 5.946, 11.51], [-3.977, 1.977, 11.476], [-1.978, 3.954, 11.435], [-1.979, 7.908, 11.499], [-5.942, 3.964, 11.45], [1.982, 3.983, 11.498], [1.981, 7.938, 11.436], [-3.985, 3.926, 13.444], [-3.958, 7.928, 13.476], [-7.895, 4.007, 13.448], [0.023, 4.0, 13.418], [-0.016, 7.895, 13.417], [-2.069, 5.788, 13.515], [-2.144, 9.916, 13.406], [-5.777, 5.938, 13.404], [2.077, 6.107, 13.512], [-1.976, 1.989, 13.407], [-1.911, 5.882, 15.56], [-2.01, 9.824, 15.321], [-5.903, 6.035, 15.316], [1.924, 6.021, 15.553], [-1.98, 1.99, 15.335], [-3.91, 6.115, 15.76], [-4.005, 9.758, 15.763], [0.047, 2.033, 15.202], [0.006, 5.944, 15.319], [-4.0, 1.941, 15.195], [-2.161, 3.866, 15.738], [-1.886, 7.864, 15.29], [-5.935, 3.966, 15.398], [1.902, 4.034, 15.283], [2.166, 8.037, 15.725], [1.53, 11.422, 18.057], [2.455, 8.426, 18.061], [-2.592, 13.298, 18.205], [-1.365, 10.534, 18.202], [-0.654, 7.599, 18.063], [4.633, 12.27, 18.066], [-4.222, 9.602, 18.035], [0.27, 14.216, 18.034], [3.454, 10.412, 17.975], [-3.429, 11.427, 18.032], [-0.522, 12.4, 18.032], [0.523, 9.45, 17.972], [1.626, 6.313, 17.875], [-1.558, 15.224, 17.973], [-2.387, 8.604, 17.969], [2.348, 13.544, 17.874], [2.468, 13.454, 20.015], [3.413, 10.471, 20.082], [-1.442, 15.413, 20.079], [-0.402, 12.433, 20.126], [0.561, 9.396, 20.081], [1.505, 6.408, 20.018], [-3.543, 11.388, 20.126], [-2.502, 8.414, 20.077], [1.503, 11.426, 20.039], [2.474, 8.436, 20.04], [-2.496, 13.383, 20.091], [-1.453, 10.443, 20.089], [-0.491, 7.461, 20.007], [4.468, 12.403, 20.009], [-4.437, 9.43, 20.028], [0.49, 14.395, 20.026], [1.493, 11.418, 22.128], [2.484, 8.446, 22.128], [-2.469, 13.399, 22.128], [-1.478, 10.427, 22.128], [-0.488, 7.456, 22.128], [4.465, 12.408, 22.128], [-4.45, 9.437, 22.128], [0.503, 14.39, 22.128], [3.474, 10.427, 22.128], [-3.459, 11.418, 22.128], [-0.488, 12.408, 22.128], [0.503, 9.437, 22.128], [1.493, 6.465, 22.128], [-1.478, 15.38, 22.128], [-2.469, 8.446, 22.128], [2.484, 13.399, 22.128], [2.484, 13.399, 24.241], [3.474, 10.427, 24.241], [-1.478, 15.38, 24.241], [-0.488, 12.408, 24.241], [0.503, 9.437, 24.241], [1.493, 6.465, 24.241], [-3.459, 11.418, 24.241], [-2.469, 8.446, 24.241], [1.493, 11.418, 24.241], [2.484, 8.446, 24.241], [-2.469, 13.399, 24.241], [-1.478, 10.427, 24.241], [-0.488, 7.456, 24.241], [4.465, 12.408, 24.241], [-4.45, 9.437, 24.241], [0.503, 14.39, 24.241]]}, "notes_on_the_results": {"warnings": ["The ceramic's top, from which the height is taken, is at its highest F, and 0.29 Å above the bare face's. Of the atoms in its outer 1 Å, 4 of 10 F have risen by 0.25 to 0.29 Å, 2 of 5 Mg have risen by 0.19 to 0.20 Å and 5 of 10 F have sunk by 0.15 to 0.28 Å. The rest have kept their heights within 0.1 Å."]}, "run_times": ["search of a film's placings with PET-MAD (139 atoms): 90 s on 16 vCPUs (AMD EPYC).", "r²SCAN+rVV10 relaxation of a slab, 5 runs (64 to 139 atoms): 33 to 403 s each on 16 vCPUs (AMD EPYC).", "r²SCAN+rVV10 levels of a slab (139 atoms): 96 s on 16 vCPUs (AMD EPYC)."]}